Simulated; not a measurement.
{"formula": "AgCrSnS3", "space_group": "Cmcm", "property": "orbital make-up of the electronic states", "method": {"name": "r²SCAN, with Löwdin's projections of the states", "program": "our DFT code", "known_error": "In our tests on 61 crystals, our DFT code and VASP agreed within 0.05 eV on a centre and 1 point on a share nine times in ten, but another choice of orbitals often changes a share by 10 to 60% of itself, and typically moves a centre by 0.1 eV, or by 0.3 for an early metal's d and 0.7 for a metal's p."}, "notes": ["Our DFT code projects the states on free atoms' orbitals, made orthogonal by Löwdin's method, and our own script averages over energy, so counts and shares are approximate.", "A shell's centre is the mean energy of the middle 80% of its filled states, over all its element's atoms, and its marks are the means around their 10% and 90% points. Its count includes its share of the bonds, so a formally empty shell has one too.", "Energies are from the valence-band top, and states are counted down to −12 eV, or −17 for Cr 3d, Sn 5s, Sn 5p and S 3p. A shell may have gaps between its marks, so its centre is a mean and needn't be a level. Weight in a distant band can pull a mark far out, and the centre too.", "The shares of the highest filled and the lowest empty state are means over any states that are degenerate with them. Those within 0.3 eV can differ, since a flatter band nearby can outweigh that state.", "The rest of the states lies in shells that aren't named, such as most elements' outer s, or in no orbital, as between the atoms. Most metals' empty p shells aren't projected on, so their neighbours' counts and shares take in part of that weight.", "These states are calculated without spin–orbit coupling, which would split Sn 5p.", "The remaining notes are on the crystal's structure and ground state.", "r²SCAN can choose the wrong magnetic order, or give one to a crystal that really has none."], "caution": "The crystal's structure or ground state is in some doubt; see the notes after the results.", "structure": {"cell": {"a": 3.58, "b": 14.704, "c": 9.624}, "sites": [["Ag", "4c", 0, 0.3169, 0.25], ["Cr", "4a", 0, 0, 0], ["Sn", "4c", 0, 0.6626, 0.25], ["S", "4c", 0, 0.0376, 0.25], ["S", "8f", 0, 0.3903, 0.0219]], "relaxed_in": "r²SCAN", "starting_structure": "a calculated one from the Open Quantum Materials Database"}, "values": {"filled_shells": {"Ag 4d": {"electrons_per_atom": 9.8, "centre_eV": -4.09, "lower_mark_eV": -5.1, "upper_mark_eV": -2.4}, "Cr 3d": {"electrons_per_atom": 4.7, "centre_eV": -2.46, "lower_mark_eV": -5.5, "upper_mark_eV": -1.0}, "Sn 5s": {"electrons_per_atom": 1.6, "centre_eV": -6.41, "lower_mark_eV": -10.7, "upper_mark_eV": -1.1}, "Sn 5p": {"electrons_per_atom": 2.0, "centre_eV": null, "lower_mark_eV": null, "upper_mark_eV": -1.2}, "S 3p": {"electrons_per_atom": 4.7, "centre_eV": -3.22, "lower_mark_eV": -5.8, "upper_mark_eV": -1.1}}, "shares_within_0.3_eV_of_the_valence_band_top_percent": {"S 3p": 59, "Cr 3d": 11, "Ag 4d": 10, "Sn 5s": 8, "Sn 5p": 8, "the rest": 4}, "shares_within_0.3_eV_of_the_conduction_band_bottom_percent": {"Sn 5p": 29, "Cr 3d": 26, "S 3p": 21, "Ag 4d": 3, "Sn 5s": 2, "the rest": 19}, "shares_of_the_highest_filled_state_percent": {"S 3p": 72, "Sn 5s": 11, "Ag 4d": 10, "Sn 5p": 5, "Cr 3d": 1, "the rest": 2}, "shares_of_the_lowest_empty_state_percent": {"Cr 3d": 41, "Sn 5p": 23, "S 3p": 14, "Ag 4d": 2, "Sn 5s": 1, "the rest": 19}}, "ground_state": {"method": "r²SCAN", "program": "our DFT code", "energy_above_hull_meV_per_atom": 54, "magnetic_order": "antiferromagnetic"}, "notes_on_the_results": {"notes": ["Part of Sn 5p lies far down, among the s bands, which pull its lower mark down to −12.9 eV, and can pull its centre too, which comes out at −4.62 eV, so neither is given as a value.", "The remaining notes are on the crystal's structure and ground state.", "In rougher runs, whose k-points may differ, another magnetic order lies only 3.5 meV per Cr above the one that is given, and has a gap in r²SCAN that is about 0.4 eV narrower.", "Without a U, the gap in r²SCAN of a compound with moments on an open d shell can be several times too narrow."]}, "run_times": {"this_property": ["Our DFT code, r²SCAN single point with density of states (12 atoms, 243 k-points, 1,536-point k-mesh for the density of states, spin-polarised): 1.8 min on 16 vCPUs (AMD EPYC)."]}}